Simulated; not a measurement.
{"formula": "ZrWMo", "space_group": "Imma", "property": "surface energy and work function", "of": {"face": "(1 0 1)", "terminations": ["W2Mo, with Zr at 1.64 Å beneath it as cut", "Zr, with Mo at 0.55 Å beneath it as cut"]}, "method": {"name": "r²SCAN on a slab", "program": "dft", "known_error": "In our r²SCAN tests, work functions were 0.2 eV too low on average and up to 0.7 (37 faces of 16 crystals), and five elements' mean surface energies within 21% of measurement; compounds' are untested."}, "notes": ["The surface stress is rough: in our test on one face of a metal, it went from 0.8 to 1.9 N/m with the mesh and the thickness.", "The cut breaks 23.8 Zr–W (3.15 to 3.16 Å), 11.9 Zr–Mo (3.15 to 3.16 Å), 7.9 W–Mo (2.69 Å), 4.0 Mo–Mo (2.68 Å) and 4.0 Zr–Zr (3.29 Å) bonds per nm², for the two new faces together.", "The slab's two sides differ, so its energy and stress are their means, and any pair of numbers is in the order of the terminations.", "The slab is bare and stoichiometric. A learned potential (PET-OMat) chose its cut and starting positions, from which r²SCAN relaxed it, with its middle held. A reconstruction may have been missed, and no other thickness was tried.", "The values leave out spin–orbit coupling."], "structure": {"cell": {"a": 5.362, "b": 5.405, "c": 7.611}, "sites": [["Zr", "4e", 0, 0.25, 0.625], ["W", "4a", 0, 0, 0], ["Mo", "4c", 0.25, 0.25, 0.25]], "relaxed_in": "r²SCAN", "starting_structure": "a calculated one from the Materials Project", "slab": {"atoms": 24, "thickness_A": 17.5, "surface_cell": {"a": 5.38, "b": 5.38, "gamma": 119.7}}}, "values": {"mean_surface_energy_J_per_m2": 3.05, "work_function_eV": [4.76, 3.41], "mean_tensile_surface_stress_averaged_over_directions_N_per_m": 2.3, "outer_atoms_move_out_from_slab_middle_A": [{"Mo": 0.01, "W": -0.15}, {"Zr": -0.17}]}, "ground_state": {"method": "r²SCAN", "program": "dft", "energy_above_hull_meV_per_atom": 4, "magnetic_order": "none"}, "notes_on_the_results": {"notes": ["Another cut of this face gives 3.0 J/m²."]}, "run_times": {"this_property": ["The learned potential PET-OMat, first guess at the structure, which DFT may not use (6 atoms): 5 s on 4 vCPUs (AMD EPYC).", "The learned potential PET-OMat, screening and relaxations of candidate slabs, 3 runs (at most 112 atoms): from 39 s (1 face) to 2.0 min (12 faces) on 16 vCPUs, summing to 3.5 min.", "r²SCAN relaxation in a fixed cell, 6 runs (cell with vacuum): from 57 s (48 atoms, 28 k-points, 6 steps) to 3.8 min (24 atoms, 49 k-points, 6 steps) on 16 vCPUs, summing to 13 min.", "r²SCAN single point, 10 runs: from 24 s (6 atoms, 1,815 k-points) to 2.8 min (48 atoms, 66 k-points, cell with vacuum) on 16 vCPUs, summing to 12 min.", "r²SCAN single point (48 atoms, 66 k-points, cell with vacuum): 6 s on one H100 GPU.", "r²SCAN single point (12 atoms, 900 k-points): 84 s on 4 vCPUs (Intel Xeon Platinum 8488C).", "Together these used 7.7 vCPU-hours and 6 s of an H100.", "These runs were for 6 cuts of its faces together."]}}